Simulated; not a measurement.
{"formula": "Y2Au4CdIn", "space_group": "P4/mmm", "property": "optical response and colour of a metal", "method": {"name": "r²SCAN", "program": "dft", "known_error": "In our tests on 21 metals, its reflectance near 633 nm missed the measured one by 4 percentage points in the median, but by 19 to 28 in copper, TiN and AuAl₂, and in an earlier test by 38 in VN."}, "notes": ["The spectrum is that of independent particles, without local fields or spin–orbit coupling. The free electrons' damping isn't calculated, but taken as 0.1 eV. The transitions between bands are smeared by 0.1 eV, and their lifetimes, which would smooth peaks and dips, are left out.", "A reflectance is a flat surface's at normal incidence, and the colour is that of its mirror reflection in daylight. They and ε are means over polarisations. The film is free-standing and has that mean ε, and the sunlight is AM1.5G. The sphere is far smaller than the wavelength, and a value for a range is a mean over photon energy.", "r²SCAN puts the filled d bands of Au too high, so any transitions from them begin too low, in a true metal by some tenths of an eV.", "The lowest plasmon is taken as the first energy at which ε₁ rises through zero with an ε₂ under 2, or under 5 if that zero is sharp. The strongest peak of energy loss can lie far higher. Over 8 eV ε₁ often grazes zero, so the plasmon can be many eV wide, and another zero could have counted. Its energy hasn't been tested against measurement."], "values": {"unscreened_plasma_energy_of_free_electrons_eV": 6.11, "polarisation_of_plasmon_and_onset": "none, as they are those of the mean ε", "lowest_plasmon_eV": 11.6, "interband_onset_eV": null, "reflectance_percent": {"450 nm": 47, "550 nm": 73, "633 nm": 77, "650 nm": 78}, "permittivity_at_633_nm": {"ε1": -15, "ε2": 10}, "interband_ε2": {"0.5 eV": 75, "0.75 eV": 50, "1 eV": 35, "1.25 eV": 26, "1.5 eV": 20, "2 eV": 8.9, "3 eV": 6.1, "5 eV": 6.6}, "plasmonic_quality_−ε1/ε2_at_633_nm": 1.5, "colour_CIELAB": {"L*": 88, "a*": -3, "b*": 21, "C*": 21}, "sunlight_absorbed_by_an_opaque_piece_percent": 27, "daylight_through_a_10_nm_film_percent": 42, "width_of_hyperbolic_range_eV": 0.0, "absorption_of_a_small_sphere_in_water_um2_per_um3": {"400 to 700 nm": 31, "700 to 1350 nm": 3.1}, "mean_interband_ε2_from_800_to_2500_nm": 38}, "structure": {"cell": {"a": 4.907, "c": 6.935}, "sites": [["Y", "1a", 0, 0, 0], ["Y", "1d", 0.5, 0.5, 0.5], ["Au", "4i", 0, 0.5, 0.2514], ["Cd", "1b", 0, 0, 0.5], ["In", "1c", 0.5, 0.5, 0]], "relaxed_in": "r²SCAN", "starting_structure": "a calculated one from the Open Quantum Materials Database"}, "ground_state": {"method": "r²SCAN", "program": "dft", "energy_above_hull_meV_per_atom": 2, "magnetic_order": "none"}, "notes_on_the_results": {"notes": ["The mean ε₁ first rises through zero at 3.63 eV, but with an ε₂ of 6.3 that is too damped to count as a plasmon. The lowest zero that is sharp, or has little loss, is the plasmon at 11.60 eV.", "Up to 8 eV, the mean ε₂ of the transitions between bands has a local peak of 7.6 at 4.1 eV. It is already over 1 at 0.3 eV, the lowest energy that is looked at, so no onset is given. A clear window, in which it stays under 1 just above the plasmon, is looked for only where the plasmon lies under 5 eV.", "Between 0.5 and 5 eV, a small sphere of it in water absorbs with its most prominent peak at 2.69 eV, where its cross-section for each volume is 53 μm² per μm³ and ε is −3.6 + 5.3i. By 5 eV that cross-section has risen further, to 67. The sphere's plasmon needs ε₁ near −3.5 and a small ε₂.", "From 3.59 eV to 3.65 eV, ε₁ is negative for one polarisation and positive for another, and that is the widest of several such stretches. But to count as hyperbolic it has to be larger in size than ε₂ in both, and no such range is 0.05 eV wide. Within that stretch it comes nearest at 3.62 eV, where ε is −0.17 + 6.4i across c and 0.22 + 6.2i along c."]}, "run_times": {"this_property": ["r²SCAN single point with independent-particle optics (8 atoms, 392 k-points, 196-point k-mesh for the optics, 126 bands, k·p interpolation between the k-points): 58 s on 4 vCPUs (Intel Xeon)."]}}